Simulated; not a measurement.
{"formula": "Pd5AuAs", "space_group": "P4/mmm", "property": "electric field gradients and quadrupole couplings", "method": {"name": "r²SCAN", "program": "dft", "known_error": "These runs use's own PAW data, which differ from the ground state's."}, "notes": ["The gradients are for atoms at rest. Vzz is the tensor's principal value of largest size. A coupling is the size of eQVzz/h, for the isotope's tabulated quadrupole moment Q (Stone, IAEA, INDC(NDS)-0833, 2021). A site's number counts its element's sites in the structure's order.", "Spin–orbit coupling is left out, which can move the gradients at and beside Au. In our tests it moved some heavy elements' by next to nothing, and Bi's in Bi₂Se₃ by over half."], "caution": "Some of these results are doubtful; see the notes after them.", "values": {"sites": {"Pd1": {"Vzz_1e21_V_per_m2": null}, "Pd2": {"Vzz_1e21_V_per_m2": null}, "Au": {"Vzz_1e21_V_per_m2": 5.5, "asymmetry": 0.0, "Vzz_axis": "along c", "isotope": "197Au", "quadrupole_coupling_size_MHz": 72.7, "highest_NQR_line_MHz": 36.3}, "As": {"Vzz_1e21_V_per_m2": 2.15, "asymmetry": 0.0, "isotope": "75As", "quadrupole_coupling_size_MHz": 16.2, "highest_NQR_line_MHz": 8.09}}}, "structure": {"cell": {"a": 3.993, "c": 7.03}, "sites": [["Pd", "1a", 0, 0, 0], ["Pd", "4i", 0, 0.5, 0.2906], ["Au", "1c", 0.5, 0.5, 0], ["As", "1d", 0.5, 0.5, 0.5]], "relaxed_in": "r²SCAN", "starting_structure": "a calculated one from the Alexandria database"}, "ground_state": {"method": "r²SCAN", "program": "dft", "energy_above_hull_meV_per_atom": 15, "magnetic_order": "none"}, "notes_on_the_results": {"notes": ["In 10²¹ V/m², Vzz comes out as −0.04 (asymmetry 0.00) at Pd1 and −4.07 (asymmetry 0.69) at Pd2. That isn't given as a value, since it's what is left of large parts that cancel, on which our codes have disagreed.", "By Löwdin's projections in the DFT code, Au's d orbitals hold 9.72 electrons, and dxy + dx²−y² − (dxz + dyz)/2 − dz² is +0.01, with z along the axis of Vzz. These counts move charge from anions to cations, so they compare only between sites with like neighbours, and to about 0.03 electron. A positive imbalance makes Vzz more positive, but uneven p orbitals, which aren't counted, often outweigh it.", "The gradient at Au is less sure than the known error says. Those of linear gold(I) were 11 to 38% too small, and those of square-planar gold(III) up to 1.9 mm/s off, most of all where the measured one is near zero.", "At As, a coarser mesh of k-points may change the gradient by up to a quarter, or by 0.04 × 10²¹ V/m² where it is small.", "The remaining notes are on the crystal's structure and ground state.", "The crystal lies 15 meV per atom above another structure of this formula, one built by analogy with a form of Pd₅CuAs, in space group P4/mmm too but with its atoms arranged differently."]}, "run_times": {"this_property": ["r²SCAN single point with electric field gradients (7 atoms, 3,584 k-points): 2.5 min on 4 vCPUs (Intel Xeon).", "r²SCAN single point with electric field gradients on a coarser k-mesh as a check (7 atoms, 1,690 k-points): 57 s on 4 vCPUs (Intel Xeon).", "r²SCAN single point (7 atoms, 810 k-points): 36 s on 4 vCPUs (Intel Xeon).", "Together these used 16 vCPU-minutes."]}}